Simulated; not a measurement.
{"formula": "C10H24Br6Ga2P2", "space_group": "P-1", "property": "effective masses", "method": {"name": "r²SCAN+rVV10 without spin–orbit coupling or phonons, as the bare bands' conductivity masses, averaged over each edge's carriers at 300 K", "program": "The DFT code and BoltzTraP2 26.3.1", "known_error": "We have no test on crystals of molecules, whose masses depend strongly on the functional, and whose real carriers often hop as small polarons."}, "notes": ["A carrier's mass is the harmonic mean over directions.", "The distance to the next band is the least at one k-point, among the states within 0.1 eV of the edge.", "Coordinates of k are in the reciprocal axes of the conventional cell.", "The remaining notes are on the crystal's structure and ground state.", "In a crystal of molecules, the gap in r²SCAN+rVV10 was typically 35 to 45% narrower than by G₀W₀ in our tests."], "structure": {"cell": {"a": 7.219, "b": 7.414, "c": 10.694, "alpha": 85.33, "beta": 88.46, "gamma": 80.19}, "sites": [["Ga", "2i", 0.1707, 0.2834, 0.2641], ["C", "2i", 0.0504, 0.0601, 0.8284], ["C", "2i", 0.0519, 0.0209, 0.5573], ["C", "2i", 0.2153, 0.9075, 0.8631], ["C", "2i", 0.2933, 0.8105, 0.3214], ["C", "2i", 0.4102, 0.7751, 0.2022], ["P", "2i", 0.0893, 0.9891, 0.2991], ["H", "2i", 0.0469, 0.9161, 0.0923], ["H", "2i", 0.0883, 0.159, 0.546], ["H", "2i", 0.097, 0.1909, 0.8014], ["H", "2i", 0.1819, 0.9226, 0.5733], ["H", "2i", 0.1685, 0.7794, 0.8969], ["H", "2i", 0.2443, 0.6863, 0.362], ["H", "2i", 0.2954, 0.9499, 0.9375], ["H", "2i", 0.3113, 0.878, 0.7841], ["H", "2i", 0.3347, 0.7162, 0.133], ["H", "2i", 0.3776, 0.8553, 0.3926], ["H", "2i", 0.4521, 0.9008, 0.1587], ["H", "2i", 0.4625, 0.3233, 0.7749], ["Br", "2i", 0.0974, 0.5229, 0.6685], ["Br", "2i", 0.2512, 0.3402, 0.0547], ["Br", "2i", 0.4215, 0.2941, 0.3958]], "relaxed_in": "r²SCAN+rVV10", "starting_structure": "a measured one from the Crystallography Open Database"}, "values": {"electron_mass_mₑ": 1.5, "electron_masses_by_direction_mₑ": {"at 24° from [111]": 0.91, "at 13° from [1−1−1]": 1.6, "at 29° from [01−1]": 4.6}, "electron_density_of_states_mass_mₑ": 1.7, "effective_density_of_conduction_states_at_300_K_per_cm3": 5.4e+19, "conduction_bottom_at": "zone-boundary point k = (0, 0.5, 0)", "distance_to_the_next_conduction_band_eV": 0.16, "hole_mass_mₑ": 2.4, "hole_masses_by_direction_mₑ": {"at 17° from [110]": 1.0, "at 18° from [1−10]": 4.3, "normal to the ab plane": 35}, "hole_density_of_states_mass_mₑ": 3.2, "effective_density_of_valence_states_at_300_K_per_cm3": 1.4e+20, "valence_top_at": "zone-boundary point k = (0, 0.5, 0)", "distance_to_the_next_valence_band_eV": 0.04}, "ground_state": {"method": "r²SCAN+rVV10", "program": "dft", "energy_above_hull_meV_per_atom": 3, "magnetic_order": "none"}, "run_times": {"this_property": ["r²SCAN+rVV10 single point with band energies, 5 runs (44 atoms, 18 k-points): from 13 s (bands at 51 k-points) to 39 s (bands at 320 k-points) on 16 vCPUs (AMD EPYC), summing to 2.5 min.", "BoltzTraP2, band interpolation and Boltzmann transport (44 atoms, 8 bands, 554 irreducible k-points): 4 s on 4 vCPUs (AMD EPYC).", "Together these used 40 vCPU-minutes."]}}